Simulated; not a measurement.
{"formula": "CaCuCl3", "space_group": "C2/c", "property": "refractive index and optical absorption", "method": {"name": "r²SCAN+rVV10 by independent particles, moved to HSE06's gap, without excitons, local fields, phonons or spin–orbit coupling", "program": "dft", "known_error": "In our tests on 54 crystals with direct gaps over 1.2 eV, it missed the refractive index measured below the gap by 3% on average, while Abbe numbers were about a quarter too high, and absorption near the edge was often only half the measured."}, "notes": ["The onsets rest on HSE06's gap, which is too narrow in such halides, and leave out excitons, which lower a real edge and so take back part of that error. In our tests on five, that gap lay from 1.5 eV under the measured edge of absorption to 0.3 above it.", "The remaining notes are on the crystal's structure and ground state.", "r²SCAN binds monovalent Cu in halides too weakly against divalent Cu and the metal, by 0.3 to 0.5 eV for each Cu atom in our tests against measurement. So it makes the real CuCl, CuBr and CuI unstable, and halides with less Cu too stable.", "r²SCAN+rVV10 puts Cu's and Ag's filled d levels too high, so such a compound's gap is typically 1 to 2 eV too narrow, and can close."], "caution": "Some of these results are doubtful; see the notes after them.", "structure": {"cell": {"a": 11.924, "b": 11.736, "c": 6.937, "beta": 101.59}, "sites": [["Ca", "4e", 0, 0.0884, 0.25], ["Ca", "4e", 0, 0.7327, 0.25], ["Cu", "8f", 0.1137, 0.4175, 0.2835], ["Cl", "8f", 0.1201, 0.0883, 0.6283], ["Cl", "8f", 0.128, 0.2526, 0.1222], ["Cl", "8f", 0.1325, 0.4224, 0.612]], "relaxed_in": "r²SCAN+rVV10", "starting_structure": "a calculated one from the Alexandria database"}, "values": {"refractive_index_at_long_wavelengths": 1.78, "electronic_permittivity": 3.18, "refractive_index_at_589_nm": 1.82, "refractive_index_at_589_nm_by_polarisation": {"perpendicular to the bc plane": 1.79, "along b": 1.82, "along c": 1.84}, "birefringence_at_long_wavelengths": 0.052, "birefringence_at_589_nm": 0.054, "abbe_number": 32, "onset_of_direct_absorption_at_1_per_μm_eV": 4.15, "onset_above_band_gap_eV": 0.11, "onset_of_direct_absorption_at_10_per_μm_eV": 4.98, "direct_absorption_at_589_nm_per_μm": 0, "efficiency_of_an_ideal_solar_cell_0.5_μm_thick_by_direct_absorption_percent": 0.0}, "ground_state": {"method": "r²SCAN+rVV10", "program": "dft", "energy_above_hull_meV_per_atom": 43, "magnetic_order": "none"}, "notes_on_the_results": {"notes": ["Every transition is moved up by 1.47 eV, which makes the least direct gap 4.05 eV, as in HSE06. That is also its band gap, to within 0.02 eV.", "The transition across r²SCAN+rVV10's least direct gap, at Γ, is forbidden or nearly so: its Kane energy 2|p|²/m is under 0.01 eV. The first transition at that point whose mean Kane energy is 1 eV or more lies 2.54 eV higher.", "Some polarisation reaches 1 per μm at 4.11 eV, and at 4.43 eV all of them do, a spread of 0.32 eV. The first polarisation lies nearly perpendicular to the ab plane and the last at 5° from a, 90° apart.", "Up to 11 eV, the mean ε₂, smoothed by 0.1 eV, has peaks of 1.5 at 5.3 eV and 1.5 at 6.0 eV.", "Spin–orbit coupling, which is left out, narrows the band gap by 0.06 eV, and may move the onsets by as much.", "The remaining notes are on the crystal's structure and ground state.", "The crystal's strongest bonds, judged by their lengths, formed layers before its relaxation, and now form a three-dimensional network."]}, "run_times": {"this_property": ["HSE06 single point with band energies (20 atoms, 24 k-points, bands at 4 k-points): 45 s on 16 vCPUs (Intel Xeon).", "r²SCAN+rVV10 single point with independent-particle optics (20 atoms, 40 k-points, 20-point k-mesh for the optics, 208 bands, k·p interpolation between the k-points): 65 s on 16 vCPUs (Intel Xeon).", "r²SCAN+rVV10 single point with independent-particle optics (20 atoms, 40 k-points, 1 k-point for the optics, 60 empty bands): 16 s on 16 vCPUs (AMD EPYC).", "Together these used 34 vCPU-minutes."]}}